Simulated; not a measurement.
{"formula": "BeGeAsP", "space_group": "I2_12_12_1", "property": "lattice thermal conductivity", "of": {"temperature_K": 600}, "method": {"name": "the phonons' Boltzmann equation with three-phonon, four-phonon and isotope scattering, and wave-like tunnelling between branches, on forces from r²SCAN", "program": "The DFT code, phono3py 4.13 and FourPhonon 1.3, with our own scripts for the force constants", "known_error": "In our test of r²SCAN near 300 K on 44 crystals that are bonded in three dimensions, it lay typically 13% above single crystals' measured values and 50% above polycrystals', and one in ten was off by a factor of 2."}, "notes": ["As and P are ordered here on sites with like surroundings, over which a real sample may mix them at random. The conductivity is the ordered model's. Scattering by disorder is left out, so the disordered alloy's may be several times lower, above all where it mixes unlike masses.", "The conductivity is a mean over directions, for the perfect lattice as it is at 0 K, whether or not that survives to this temperature.", "The force constants were fitted to the forces in 178 randomly displaced supercells, with Born charges found by perturbation theory with r²SCAN.", "The strongest bonds set the cubic forces' share, which says little of a loosely held atom.", "The carriers' medians are weighted by the heat that each mode carries, and that of the free path needn't be the product of the other two. These medians follow whichever modes still carry the heat, so more scattering can raise them.", "Branches are counted from the lowest at each wavevector.", "The phonons' mesh has 1,210 wavevectors, and a listed mode's share of the heat is that of all its equivalent wavevectors together. The modes nearest Γ also stand for the longer waves that the mesh misses, so their shares, and those of the lowest frequencies, depend on the mesh.", "The grains' walls are taken to scatter every phonon. The values by axis within one grain have the bulk crystal's tunnelling.", "Wavevectors q are in the reciprocal axes of the conventional cell."], "structure": {"cell": {"a": 5.284, "b": 5.297, "c": 10.628}, "sites": [["Be", "4c", 0, 0.25, 0.1184], ["Ge", "4c", 0, 0.25, 0.6221], ["As", "4a", 0.2182, 0, 0.25], ["P", "4b", 0.25, 0.4777, 0]], "relaxed_in": "r²SCAN", "starting_structure": "a calculated one from the Open Quantum Materials Database"}, "values": {"conductivity_W_per_m_K": 21, "conductivity_by_axis_W_per_m_K": {"a": 21, "b": 21, "c": 20}, "isotopically_pure_conductivity_W_per_m_K": 22, "conductivity_in_100_nm_grains_W_per_m_K": 8.3, "conductivity_by_axis_within_one_100_nm_grain_W_per_m_K": {"a": 8.7, "b": 8.7, "c": 7.4}, "frequency_below_which_heat_is_carried_in_100_nm_grains_cm-1": {"50%": 85, "90%": 154}, "percent_of_heat_by_the_lowest_three_branches_in_100_nm_grains": 78, "lattice_thermal_diffusivity_mm2_per_s": 9.8, "isochoric_heat_capacity_MJ_per_m3_K": 2.11, "heat_carriers": {"median_free_path_nm": 160, "median_speed_km_per_s": 3.2, "median_lifetime_ps": 44, "percent_of_heat_capacity_that_carries_half_the_heat": 0.97}, "frequency_below_which_heat_is_carried_cm-1": {"50%": 68, "90%": 111}, "percent_of_heat_by_frequency_cm-1": {"0 to 40": 24, "40 to 60": 16, "60 to 80": 25, "80 to 100": 22, "100 to 120": 5, "120 to 140": 3, "140 to 160": 2, "over 160": 4}, "percent_of_heat_by_branch": {"1": 36, "2": 25, "3": 29, "4": 1, "5": 2, "6": 2, "7 to 24": 5}, "modes_that_carry_the_most_heat": [{"branch": 1, "at": "q = (0, 1/11, 1/5)", "equivalent_wavevectors": 4, "frequency_cm-1": 28, "speed_km_per_s": 3.3, "lifetime_ps": 450, "percent_of_heat": 3.5}, {"branch": 1, "at": "q = (1/11, 1/11, 0)", "equivalent_wavevectors": 4, "frequency_cm-1": 26, "speed_km_per_s": 3.2, "lifetime_ps": 430, "percent_of_heat": 3.0}, {"branch": 1, "at": "q = (1/11, 0, 1/5)", "equivalent_wavevectors": 4, "frequency_cm-1": 27, "speed_km_per_s": 3.2, "lifetime_ps": 400, "percent_of_heat": 2.9}, {"branch": 3, "at": "q = (0, 0, 1/5)", "equivalent_wavevectors": 2, "frequency_cm-1": 37, "speed_km_per_s": 5.8, "lifetime_ps": 190, "percent_of_heat": 2.9}, {"branch": 3, "at": "q = (1/11, 0, 0)", "equivalent_wavevectors": 2, "frequency_cm-1": 34, "speed_km_per_s": 5.8, "lifetime_ps": 200, "percent_of_heat": 2.7}, {"branch": 3, "at": "q = (0, 1/11, 0)", "equivalent_wavevectors": 2, "frequency_cm-1": 33, "speed_km_per_s": 5.8, "lifetime_ps": 200, "percent_of_heat": 2.7}, {"branch": 3, "at": "q = (1/11, 1/11, 0)", "equivalent_wavevectors": 4, "frequency_cm-1": 52, "speed_km_per_s": 6.0, "lifetime_ps": 85, "percent_of_heat": 2.1}, {"branch": 3, "at": "q = (1/11, 1/11, 1/5)", "equivalent_wavevectors": 8, "frequency_cm-1": 67, "speed_km_per_s": 6.1, "lifetime_ps": 40, "percent_of_heat": 1.9}], "heat_capacity_weighted_anharmonic_linewidth_percent_of_frequency": 0.78, "cubic_forces_at_classical_thermal_displacements_percent_of_harmonic": 21, "four_phonon_percent_of_heat_carrying_phonons_scattering": 12, "tunnelling_percent_of_conductivity": 0}, "ground_state": {"method": "r²SCAN", "program": "dft", "energy_above_hull_meV_per_atom": 8, "magnetic_order": "none"}, "notes_on_the_results": {"notes": ["The conductivity would be 15% higher without four-phonon scattering, and 1% lower in the relaxation-time approximation.", "Our own correction for the longest sound waves, which phono3py's mesh samples poorly, gives 11% of the conductivity.", "By the fitted force constants, the lowest optical mode at Γ is 123 cm⁻¹, with 55% of its kinetic energy on Ge, 26% on As and 17% on P; and the lowest mode of the waves that double the cell, at q = (1/2, 1/2, 0), is 83 cm⁻¹, with 64% of its kinetic energy on As and 34% on Ge.", "A separate calculation of its harmonic spectrum, by frozen waves, found no imaginary mode at its own wavevectors.", "The remaining notes are on the crystal's structure and ground state.", "At its size, the gap in r²SCAN is typically 20 to 40% too narrow, by our tests, and can be under half the real one."]}, "run_times": {"this_property": ["Drawing of randomly displaced supercells: 2 s on 4 vCPUs (AMD EPYC).", "r²SCAN single point, 52 runs: from 6 s (40 atoms, 12 k-points) to 17 s (40 atoms, 24 k-points) on 16 vCPUs (AMD EPYC), summing to 8.9 min.", "r²SCAN single point, 130 runs: from 10 s (24 atoms, 12 k-points) to 28 s (40 atoms, 9 k-points) on 4 vCPUs (AMD EPYC), summing to 40 min.", "r²SCAN DFPT permittivity and Born charges with their ground state (8 atoms, 144 k-points, 9×9×9 k-mesh for the density and further k-points of its own for the field's response): 38 s on 16 vCPUs (AMD EPYC).", "phono3py and FourPhonon, phonon Boltzmann transport with three-phonon scattering and randomly sampled four-phonon processes, after a fit of force constants to given forces (8 atoms, 1,210 three-phonon q-points): 5.2 min on 16 vCPUs (AMD EPYC).", "Together these used 6.6 vCPU-hours."]}}